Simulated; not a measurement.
{"formula": "ScAgSi", "space_group": "Pnma", "property": "band gap", "method": {"name": "HSE06, without phonons or spin–orbit coupling", "program": "dft", "known_error": "In our tests HSE06 closed several narrow gaps, of up to 0.3 eV, and an optical one of 0.75 eV. A zero can also be false where the real crystal has a lower symmetry."}, "structure": {"cell": {"a": 6.772, "b": 4.024, "c": 7.791}, "sites": [["Sc", "4c", 0.0296, 0.25, 0.1798], ["Ag", "4c", 0.142, 0.25, 0.5577], ["Si", "4c", 0.2466, 0.25, 0.8728]], "relaxed_in": "r²SCAN", "starting_structure": "a calculated one, made by putting other elements into a structure from the Materials Project or the Crystallography Open Database and relaxing it with the learned potential PET-OMat"}, "values": {"band_gap_eV": 0.0}, "ground_state": {"method": "r²SCAN", "program": "dft", "energy_above_hull_meV_per_atom": 29, "band_gap_eV": 0.0, "magnetic_order": "none"}, "notes_on_the_results": {"notes": ["The valence and conduction bands overlap, by at least 0.24 eV.", "The remaining notes are on the crystal's structure and ground state.", "Another structure of this formula, one built by analogy with a form of ScAgGe, in space group P-62m, lies 14 meV per atom below the crystal."]}, "run_times": {"this_property": ["HSE06 single point with band energies (12 atoms, 72 k-points, bands at 11 k-points): 38 s on 16 vCPUs (AMD EPYC)."]}}